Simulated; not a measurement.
{"formula": "ZrFe4Si2", "space_group": "Pnnm", "property": "surface energy and work function", "of": {"face": "(0 1 0)", "terminations": ["Zr, with Fe at 0.91 Å beneath it as cut", "Fe, with Fe at 0.21 Å and Si at 0.48 Å beneath it as cut"]}, "method": {"name": "r²SCAN on a slab", "program": "dft", "known_error": "In our r²SCAN tests on four faces of Fe and Ni, work functions were 0.25 to 1.0 eV too low, and Fe's mean surface energy matched measurement; other magnets' are untested."}, "notes": ["The slab was started in the crystal's magnetic order, and no other was tried at the face.", "The surface stress is rough: in our test on one face of a metal, it went from 0.8 to 1.9 N/m with the mesh and the thickness.", "The moments are sizes, for each element's outermost atoms, however deep those lie. Each is within a sphere whose radius is about 0.4 of its atom's shortest bond, so a change in that bond at the face changes the value by that alone.", "The cut breaks 23.6 Fe–Fe (2.40 to 2.87 Å), 23.6 Zr–Fe (2.94 to 3.28 Å), 11.8 Zr–Si (2.84 to 2.88 Å) and 7.9 Fe–Si (2.40 Å) bonds per nm², for the two new faces together.", "The slab's two sides differ, so its energy and stress are their means, and any pair of numbers is in the order of the terminations.", "The slab is bare and stoichiometric. A learned potential (PET-OMat) chose its cut and starting positions, from which r²SCAN relaxed it, with its middle held. A reconstruction may have been missed, and no other thickness was tried.", "The remaining notes are on the crystal's structure and ground state.", "r²SCAN puts the magnetic metals Cr, Fe and Co too low in energy beside many of their compounds, so one that has been made can seem unstable, most of all where that element is among its competing phases.", "r²SCAN can give a metal moments that are too large, or that the real one lacks, and can choose the wrong order."], "structure": {"cell": {"a": 6.433, "b": 7.384, "c": 3.958}, "sites": [["Zr", "2a", 0, 0, 0], ["Fe", "4g", 0.1445, 0.3772, 0], ["Fe", "4g", 0.431, 0.1512, 0], ["Si", "4g", 0.2564, 0.6875, 0]], "relaxed_in": "r²SCAN", "starting_structure": "a calculated one from the Materials Project", "slab": {"atoms": 28, "thickness_A": 14.8, "surface_cell": {"a": 3.96, "b": 6.43, "gamma": 90.0}}}, "values": {"mean_surface_energy_J_per_m2": 2.33, "work_function_eV": [3.52, 4.1], "mean_tensile_surface_stress_averaged_over_directions_N_per_m": 0.9, "outer_atoms_move_out_from_slab_middle_A": [{"Zr": -0.28}, {"Fe": -0.07}], "moment_within_spheres_of_topmost_atoms_μB": [{"Fe": 2.73}, {"Fe": 2.88}], "their_moment_within_spheres_in_the_crystal_μB": [{"Fe": 2.58}, {"Fe": 2.58}]}, "ground_state": {"method": "r²SCAN", "program": "dft", "energy_above_hull_meV_per_atom": 19, "magnetic_order": "ferromagnetic"}, "notes_on_the_results": {"notes": ["Another cut of this face gives 2.31 J/m².", "The remaining notes are on the crystal's structure and ground state.", "The crystal's relaxation began in space group P4_2/mnm with 14 atoms in the primitive cell, and didn't keep that symmetry."]}, "run_times": {"this_property": ["The learned potential PET-OMat, first guess at the structure, which DFT may not use (14 atoms): 8 s on 4 vCPUs (Intel Xeon).", "The learned potential PET-OMat, screening and relaxations of candidate slabs, 3 runs (at most 96 atoms): from 55 s (1 face) to 3.1 min (14 faces) on 16 vCPUs (AMD EPYC), summing to 5.0 min.", "r²SCAN relaxation in a fixed cell, 2 runs (spin-polarised, cell with vacuum): 3.3 min (56 atoms, 30 k-points, 6 steps) and 6.1 min (42 atoms, 40 k-points, 11 steps) on 16 vCPUs.", "r²SCAN single point, 4 runs (spin-polarised): from 69 s (14 atoms, 1,176 k-points) to 4.4 min (42 atoms, 84 k-points, cell with vacuum) on 16 vCPUs (Intel Xeon), summing to 11 min.", "r²SCAN relaxation in a fixed cell, 3 runs (spin-polarised, cell with vacuum, 6 steps): from 2.3 min (28 atoms, 60 k-points) to 7.2 min (56 atoms, 30 k-points) on 16 vCPUs (Intel Xeon), summing to 13 min.", "r²SCAN single point, 6 runs (spin-polarised): from 52 s (14 atoms, 1,134 k-points) to 5.0 min (56 atoms, 56 k-points, cell with vacuum) on 16 vCPUs (Intel Xeon), summing to 18 min.", "Together these used 15 vCPU-hours.", "These runs were for 5 cuts of its faces together."]}}